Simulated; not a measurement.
{"formula": "Ag2SnSe2S", "space_group": "Cmc2_1", "property": "quasiparticle band gap", "method": {"name": "G₀W₀ from HSE06 with the DFT code's correction for the incomplete basis, without phonons or spin–orbit coupling, but for the values that name the coupling", "program": "The DFT code, with the basis correction from", "known_error": "In our tests on 27 compounds of Ag, G₀W₀ from HSE06 with the basis correction and the self-energy's diagonal alone missed 14 measured band gaps by 0.3 eV on average (by 11% in the median) and by 0.8 at worst, and was too wide in 13 and too narrow in 1. It lay from 0.01 eV above to 1.25 eV above the 13 measured optical gaps, which excitons can lower, and differed from them by 20% in the median. Spin–orbit coupling was included in 1 of those tests."}, "notes": ["For the gap with spin–orbit coupling, each band edge is moved as the coupling moves it in r²SCAN.", "Coordinates of k are in the reciprocal axes of the conventional cell."], "caution": "Some of these results are doubtful; see the notes after them.", "structure": {"cell": {"a": 12.493, "b": 7.324, "c": 6.826}, "sites": [["Ag", "8b", 0.1465, 0.1598, 0], ["Sn", "4a", 0, 0.3315, 0.4779], ["Se", "8b", 0.1699, 0.178, 0.3801], ["S", "4a", 0, 0.3517, 0.8466]], "relaxed_in": "r²SCAN+rVV10", "starting_structure": "a calculated one from the Alexandria database"}, "values": {"band_gap_eV": 1.23, "gap_type": "indirect, but nearly direct", "valence_top_at": "zone-boundary point k = (1, 0, 0)", "conduction_bottom_at": "Γ", "least_direct_gap_eV": 1.27, "least_direct_gap_at": "Γ", "numerical_error_eV": 0.25, "quasiparticle_weight_at_valence_top": 0.76, "quasiparticle_weight_at_conduction_bottom": 0.79, "gap_between_the_same_states_in_HSE06_eV": 0.82, "gap_between_the_same_states_with_bare_exchange_eV": 6.4, "band_gap_with_spin_orbit_eV": 1.22, "least_direct_gap_with_spin_orbit_eV": 1.25}, "ground_state": {"method": "r²SCAN+rVV10", "program": "dft", "energy_above_hull_meV_per_atom": 39, "band_gap_eV": 0.23, "band_gap_with_spin_orbit_eV": 0.22, "magnetic_order": "none"}, "notes_on_the_results": {"notes": ["Other k-points, in another valley or along a flat band, lie so near an edge in energy that whether the gap is direct is too close to tell. Taken at face value, the valence band is 0.05 eV lower at Γ than at the zone-boundary point k = (1, 0, 0).", "On 48 k-points, with the screening and the empty bands cut off at 100 eV, G₀W₀'s gap is an unconverged 0.96 eV between the final edge states. Extrapolating the mesh, from 27 and 48 points, changes that by +0.04 eV. The DFT code's own correction for the incomplete basis, taken from two further runs on that finer mesh, one without it and one with it and with the program's own choice of bands and screening cutoff, changes it by +0.22 eV. The numerical error is about ±0.25 eV, mostly from the basis. The basis's share of that error isn't measured for this crystal, but is taken as 40% of the correction, and at least 0.25 eV.", "The compact d levels of Ag converge very slowly with the basis in GW, so where they form a band edge, the gap rests on the DFT code's correction for that basis, and may be off by a few tenths of an eV.", "Spin–orbit coupling changes r²SCAN's gap by under 0.02 eV.", "With the coupling, r²SCAN's least direct gap is 0.32 eV. Its bands are taken not to be inverted, since the states on the gap's two sides don't exchange their weights on the elements.", "As is usual, this G₀W₀ takes only the self-energy's diagonal, and linearises the quasiparticle equation. The weights Z are from the runs without the basis correction.", "The DFT code gives the quasiparticle levels and their correction for the basis, and our own scripts extrapolate them in k-points and interpolate them onto a denser mesh of k-points."]}, "run_times": {"this_property": ["G₀W₀@HSE06 quasiparticle energies with their ground state (12 atoms, 3×3×3 k-mesh, 799 bands, 100 eV screening cutoff): 77 s on 16 vCPUs (AMD EPYC).", "G₀W₀@HSE06 quasiparticle energies with their ground state (12 atoms, 48 k-points, 799 bands, 100 eV screening cutoff): 79 s on 60 vCPUs (Intel Xeon).", "r²SCAN+rVV10 single point with band energies, 2 runs (12 atoms, 72 k-points): 13 s (bands at 2 k-points) and 46 s (bands at 17 k-points) on 4 vCPUs (Intel Xeon).", "G₀W₀@HSE06 quasiparticle energies without the basis correction, with their ground state (12 atoms, 48 k-points, 799 bands, 100 eV screening cutoff): 27 min on 4 vCPUs (Intel Xeon).", "G₀W₀@HSE06 quasiparticle energies with the basis correction, with their ground state (12 atoms, 48 k-points, 495 bands, 100 eV screening cutoff): 23 min on 4 vCPUs (Intel Xeon).", "r²SCAN single point, 2 runs (12 atoms): 26 s (36 k-points) and 39 s (120 k-points) on 4 vCPUs (Intel Xeon).", "r²SCAN single point with band energies (12 atoms, 72 k-points, bands at 84 k-points): 13 s on 16 vCPUs (AMD EPYC).", "r²SCAN single point with band energies, 3 runs (12 atoms): from 17 s (72 k-points, bands at 2 k-points) to 36 s (72 k-points, bands at 8 k-points) on 4 vCPUs (Intel Xeon), summing to 86 s.", "r²SCAN+SOC single point with band energies, 2 runs (12 atoms, 60 k-points): 34 s (bands at 9 k-points) and 49 s (with a search for the band edges over many further k-points) on 16 vCPUs (AMD EPYC).", "Together these used 5.6 vCPU-hours."]}}